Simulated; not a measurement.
{"formula": "Mg2Ga2Al", "space_group": "P4/mbm", "property": "orbital make-up of the electronic states", "method": {"name": "r²SCAN, with Löwdin's projections of the states", "program": "our DFT code", "known_error": "In our tests on 61 crystals, our DFT code and VASP agreed within 0.05 eV on a centre and 1 point on a share nine times in ten, but another choice of orbitals often changes a share by 10 to 60% of itself, and typically moves a centre by 0.1 eV, or by 0.3 for an early metal's d and 0.7 for a metal's p."}, "notes": ["Our DFT code projects the states on free atoms' orbitals, made orthogonal by Löwdin's method, and our own script averages over energy, so counts and shares are approximate.", "A shell's centre is the mean energy of the middle 80% of its filled states, over all its element's atoms, and its marks are the means around their 10% and 90% points. Its count includes its share of the bonds, so a formally empty shell has one too.", "Energies are from the Fermi level, and states are counted down to −17 eV. A shell may have gaps between its marks, so its centre is a mean and needn't be a level. Weight in a distant band can pull a mark far out, and the centre too.", "Densities of states are of both spins, and are converged to about 5%, except beside narrow peaks and in dips. Those at the Fermi level are averaged over about 0.1 eV, so beside a steep edge they take in its tail.", "The rest of the states lies in shells that aren't named, such as most elements' outer s, or in no orbital, as between the atoms. Most metals' empty p shells aren't projected on, so their neighbours' counts and shares take in part of that weight."], "structure": {"cell": {"a": 6.722, "c": 4.18}, "sites": [["Mg", "4g", 0.1716, 0.6716, 0], ["Ga", "4h", 0.367, 0.867, 0.5], ["Al", "2b", 0, 0, 0.5]], "relaxed_in": "r²SCAN", "starting_structure": "a calculated one from the Alexandria database"}, "values": {"filled_shells": {"Ga 4s": {"electrons_per_atom": 1.3, "centre_eV": -6.56, "lower_mark_eV": -9.6, "upper_mark_eV": -1.7}, "Ga 4p": {"electrons_per_atom": 2.8, "centre_eV": -3.23, "lower_mark_eV": -7.3, "upper_mark_eV": -0.6}, "Al 3p": {"electrons_per_atom": 2.5, "centre_eV": -3.54, "lower_mark_eV": -8.1, "upper_mark_eV": -0.7}}, "states_at_the_fermi_level_per_eV_per_atom": 0.34, "mean_states_per_eV_per_atom_in_ranges_from_the_fermi_level": {"−1.5 to 0 eV": 0.33, "−0.3 to 0 eV": 0.37, "0 to 0.3 eV": 0.34, "0 to 1.5 eV": 0.32}, "shares_at_the_fermi_level_percent": {"Ga 4p": 51, "Al 3p": 21, "Ga 4s": 9, "the rest": 19}, "states_at_the_fermi_level_per_eV_per_atom_of_its_element": {"Ga 4s": 0.078, "Ga 4p": 0.44, "Al 3p": 0.36}}, "ground_state": {"method": "r²SCAN", "program": "our DFT code", "energy_above_hull_meV_per_atom": 43, "magnetic_order": "none"}, "notes_on_the_results": {"notes": ["Within 1.5 eV of the Fermi level the density of states, per eV and atom and averaged over about 0.1 eV, is highest (0.38) at the lower end of that range. Within 1.5 eV of the Fermi level it is lowest (0.27) at +0.55 eV."]}, "run_times": {"this_property": ["Our DFT code, r²SCAN single point with density of states (10 atoms, 324 k-points, 1,600-point k-mesh for the density of states): 13 s on 16 vCPUs (AMD EPYC)."]}}